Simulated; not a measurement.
{"formula": "Nb2MoB2", "space_group": "P4/mbm", "property": "plasma frequency and Fermi velocity", "method": {"name": "r²SCAN", "program": "The DFT code and BoltzTraP2 26.3.1", "known_error": "In our tests on 28 metals, its plasma frequencies missed the measured ones by 13% in the median and were mostly too high, most of all in the magnets Fe and FeSn, at 1.7 and 2.6 times the measured."}, "notes": ["BoltzTraP2 interpolated the bands from 415 irreducible k-points. The sums over the Fermi surface are at 300 K, without spin–orbit coupling. The plasma frequency is Drude's, unscreened. All electrons are taken to have one mean free path λ, which isn't calculated. Correlations that make electrons heavier are left out."], "values": {"plasma_frequency_eV": 3.44, "rms_fermi_velocity_1e5_m_per_s": 4.6, "resistivity_times_mean_free_path_1e-16_ohm_m2": 20.6, "lowest_plasma_frequency_eV": 3.17, "highest_plasma_frequency_eV": 3.92, "resistivity_times_mean_free_path_along_best_axis_1e-16_ohm_m2": 15.3, "resistivity_times_mean_free_path_along_worst_axis_1e-16_ohm_m2": 25.1}, "structure": {"cell": {"a": 6.105, "c": 3.279}, "sites": [["Nb", "4g", 0.179, 0.679, 0], ["Mo", "2b", 0, 0, 0.5], ["B", "4h", 0.3918, 0.8918, 0.5]], "relaxed_in": "r²SCAN", "starting_structure": "a calculated one from the Materials Project"}, "ground_state": {"method": "r²SCAN", "program": "dft", "energy_above_hull_meV_per_atom": 0, "magnetic_order": "none"}, "notes_on_the_results": {"notes": ["The plasma frequency is 3.17 eV in the ab plane and 3.92 along c, with a root mean square of 3.44. On their own k-mesh, these sums have 0.26 states per eV and atom at the Fermi level.", "The resistivity times λ is 25.1 × 10⁻¹⁶ Ω m² in the ab plane and 15.3 along c, with a harmonic mean of 20.6."]}, "run_times": {"this_property": ["r²SCAN single point with band energies (10 atoms, 350 k-points, bands at 74 k-points): 10 s on 4 vCPUs (AMD EPYC).", "r²SCAN single point with band energies, 4 runs (10 atoms, 350 k-points): from 6 s (bands at 175 k-points) to 9 s (bands at 320 k-points) on 16 vCPUs (AMD EPYC), summing to 32 s.", "BoltzTraP2, band interpolation and Boltzmann transport, 3 runs (10 atoms): from 4 s (5 bands, 74 irreducible k-points) to 5 s (5 bands, 175 irreducible k-points) on 4 vCPUs (Intel Xeon), summing to 13 s.", "Together these used 10 vCPU-minutes."]}}